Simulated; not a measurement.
{"formula": "C12H12Dy2N2O16", "space_group": "P-1", "property": "orbital make-up of the electronic states", "method": {"name": "r²SCAN+rVV10, with Löwdin's projections of the states", "program": "our DFT code", "known_error": "In our tests on 61 crystals, our DFT code and VASP agreed within 0.05 eV on a centre and 1 point on a share nine times in ten, but another choice of orbitals often changes a share by 10 to 60% of itself, and typically moves a centre by 0.1 eV, or by 0.3 for an early metal's d and 0.7 for a metal's p."}, "notes": ["Our DFT code projects the states on free atoms' orbitals, made orthogonal by Löwdin's method, and our own script averages over energy, so counts and shares are approximate.", "A shell's centre is the mean energy of the middle 80% of its filled states, over all its element's atoms, and its marks are the means around their 10% and 90% points. Its count includes its share of the bonds, so a formally empty shell has one too.", "What a shell has below the lowest energy that is counted, as in the 2s bands of N, O and F, is left out, so its count can be short.", "Energies are from the valence-band top, and states are counted down to −12 eV. A shell may have gaps between its marks, so its centre is a mean and needn't be a level. Weight in a distant band can pull a mark far out, and the centre too.", "The shares of the highest filled and the lowest empty state are means over any states that are degenerate with them. Those within 0.3 eV can differ, since a flatter band nearby can outweigh that state.", "The rest of the states lies in shells that aren't named, such as most elements' outer s, or in no orbital, as between the atoms. Most metals' empty p shells aren't projected on, so their neighbours' counts and shares take in part of that weight.", "The d shell of Dy is wide enough to take in part of the neighbours' states, so its weight in the filled states can be too high.", "The remaining notes are on the crystal's structure and ground state.", "Dy is calculated as trivalent, with its 4f electrons held in the core, so their moment and levels are left out. Its PAW file is pslibrary's, regenerated with an added f projector that was set by agreement with VASP.", "The gap in r²SCAN+rVV10 is usually too narrow, but the 4f levels that are left out, above all Pr's and Tb's, can really lie inside a wide gap, and make the real one narrower still."], "structure": {"cell": {"a": 6.619, "b": 7.749, "c": 9.122, "alpha": 95.53, "beta": 112.1, "gamma": 94.25}, "sites": [["N", "2i", 0.0673, 0.3758, 0.4104], ["H", "2i", 0.0204, 0.8246, 0.7814], ["H", "2i", 0.0384, 0.7774, 0.4503], ["H", "2i", 0.068, 0.435, 0.908], ["H", "2i", 0.1071, 0.239, 0.8874], ["H", "2i", 0.2391, 0.2944, 0.272], ["H", "2i", 0.2473, 0.7375, 0.6281], ["Dy", "2i", 0.379, 0.7655, 0.2153], ["C", "2i", 0.0971, 0.6778, 0.5283], ["C", "2i", 0.1253, 0.2372, 0.32], ["C", "2i", 0.1621, 0.5387, 0.4347], ["C", "2i", 0.2363, 0.0996, 0.4208], ["C", "2i", 0.3897, 0.0372, 0.9832], ["C", "2i", 0.417, 0.5304, 0.9244], ["O", "2i", -0.0048, 0.6833, 0.0951], ["O", "2i", 0.2404, 0.956, 0.3475], ["O", "2i", 0.3023, 0.5818, 0.38], ["O", "2i", 0.2804, 0.9918, 0.0614], ["O", "2i", 0.2824, 0.6263, 0.9461], ["O", "2i", 0.3148, 0.1363, 0.5702], ["O", "2i", 0.3378, 0.139, 0.8788], ["O", "2i", 0.4257, 0.4771, 0.7936]], "relaxed_in": "r²SCAN+rVV10", "starting_structure": "a measured one from the Crystallography Open Database"}, "values": {"filled_shells": {"N 2p": {"electrons_per_atom": 3.1, "centre_eV": -4.54, "lower_mark_eV": -8.7, "upper_mark_eV": -0.3}, "H 1s": {"electrons_per_atom": 0.5, "centre_eV": -5.36, "lower_mark_eV": -7.9, "upper_mark_eV": -2.1}, "Dy 5d": {"electrons_per_atom": 1.2, "centre_eV": -4.26, "lower_mark_eV": -7.5, "upper_mark_eV": -1.0}, "C 2p": {"electrons_per_atom": 2.2, "centre_eV": -5.59, "lower_mark_eV": -9.3, "upper_mark_eV": -2.3}, "O 2p": {"electrons_per_atom": 4.7, "centre_eV": -3.25, "lower_mark_eV": -7.1, "upper_mark_eV": -0.6}}, "shares_within_0.3_eV_of_the_valence_band_top_percent": {"O 2p": 62, "N 2p": 18, "C 2p": 11, "H 1s": 4, "Dy 5d": 1, "the rest": 4}, "shares_within_0.3_eV_of_the_conduction_band_bottom_percent": {"C 2p": 47, "O 2p": 46, "Dy 5d": 2, "H 1s": 1, "the rest": 4}, "shares_of_the_highest_filled_state_percent": {"O 2p": 54, "N 2p": 23, "C 2p": 12, "H 1s": 7, "Dy 5d": 1, "the rest": 4}, "shares_of_the_lowest_empty_state_percent": {"O 2p": 48, "C 2p": 47, "H 1s": 1, "the rest": 4}}, "ground_state": {"method": "r²SCAN+rVV10", "program": "our DFT code", "energy_above_hull_meV_per_atom": 122, "magnetic_order_without_4f_moments": "none"}, "run_times": {"this_property": ["Our DFT code, r²SCAN+rVV10 single point with density of states (44 atoms, 48 k-points, 504-point k-mesh for the density of states): 99 s on 16 vCPUs (AMD EPYC)."]}}